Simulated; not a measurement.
{"formula": "CeNi9Si4", "space_group": "I4/mcm", "property": "magnetic ordering temperature, exchange couplings and magnons", "method": {"name": "r²SCAN linear response, with a classical Monte Carlo", "program": "The DFT code and UppASD 6.0.2"}, "notes": ["The spins are turned slightly, with all the electrons free to relax, and the energy is mapped on E = −Σ J e·e over pairs of unit vectors, so a positive J favours parallel spins.", "The response is on a k-mesh of 245 points, with 572 empty bands and a smearing of 0.1 eV.", "The Curie–Weiss temperature is much rougher than an ordering temperature, and can have the wrong sign where couplings compete.", "The remaining notes are on the crystal's structure and ground state.", "r²SCAN leaves the 4f electron of trivalent Ce at the Fermi level, which can make an insulator a metal. A partly filled 4f shell has several states in r²SCAN, and a calculation can end in one that is up to 0.1 eV per atom above the lowest.", "r²SCAN can give a metal moments that are too large, or that the real one lacks, and can choose the wrong order."], "caution": "Some of these results are doubtful; see the notes after them.", "values": {"neel_temperature_K": null}, "structure": {"cell": {"a": 7.768, "c": 11.304}, "sites": [["Ce", "4a", 0, 0, 0.25], ["Ni", "4d", 0, 0.5, 0], ["Ni", "16k", 0.0686, 0.2044, 0], ["Ni", "16l", 0.1304, 0.6304, 0.315], ["Si", "16l", 0.1709, 0.6709, 0.1169]], "relaxed_in": "r²SCAN", "starting_structure": "a measured one from the Crystallography Open Database"}, "measured": ["Measurements find no magnetic order, down to 1.8 K, from the heat capacity, on a polycrystal (Sengupta and Sampathkumaran, arXiv:cond-mat/0601577, 2006)."], "ground_state": {"method": "r²SCAN", "program": "dft", "energy_above_hull_meV_per_atom": 0, "magnetic_order": "antiferromagnetic", "kind_of_order_is_decided_in_this_method": false}, "notes_on_the_results": {"notes": ["Because of the f moments of Ce, none of the figures below is given as a value.", "In this calculation it is a metal. Its spins are Ce 0.77 μB, with what they induce around them. Spin–orbit coupling is left out, and the functional describes the f moments of Ce badly, so what follows may be far from the truth.", "The chief couplings in meV, each with the first atom's number of such neighbours and how their spins lie: Ce–Ce +0.61 (2 at 5.49 Å, parallel), −0.09 (2 at 5.49 Å, opposed), +0.05 (2 at 5.65 Å, parallel), −0.33 (4 at 7.88 Å, opposed), −0.10 (4 at 7.88 Å, parallel), +0.05 (4 at 9.61 Å, opposed), −0.04 (4 at 9.61 Å, opposed), −0.08 (2 at 10.99 Å, parallel), +0.06 (2 at 10.99 Å, parallel).", "All of one atom's couplings add up to: Ce +2.35 meV. In such a sum each counts as positive where it favours this order. The model fades them out between 7 and 14 Å, and each sum is of the faded ones, though the chief couplings are given whole. Pairs that the crystal's symmetry relates have different couplings in this order, which no Heisenberg model on a rigid lattice would give. The couplings are therefore averaged, and then add up to: Ce +0.01 meV. In the model, parallel spins lie 0.33 meV per spin above this order, with the structure held.", "Cooled in UppASD, the model ends in another collinear order, 1.2 meV per spin below this order. That gain is 99.4% of the cooled state's energy. In that state the Ce–Ce pairs at 5.49 Å that are opposed in this order have a mean cosine of +1.00, and the Ce–Ce pairs at 7.88 Å that are parallel in this order have a mean cosine of −1.00. That is for the averaged couplings. With those that were calculated, a small turn lowers this order's energy.", "In a classical Monte Carlo (UppASD) the cooled state orders at 7.8 K, against 9.6 K in mean field. That state isn't the collinear order that was calculated. Couplings from small turns may not hold so far from the calculated order, so they suggest only that turning some spins would lower it. Moments this small change their size as they turn, which the model leaves out, so the temperatures may be wrong by a factor of two or more. The Curie–Weiss temperature is −2.5 K.", "The remaining notes are on the crystal's structure and ground state.", "The magnetic order is undecided, since the lowest states are too close to rank with confidence."]}, "run_times": {"this_property": ["r²SCAN single point (56 atoms, 32 k-points, spin-polarised, light settings): 29 s on 16 vCPUs (AMD EPYC).", "r²SCAN single point with exchange couplings (56 atoms, 245 k-points, spin-polarised): 7.2 h on 32 vCPUs (Intel Xeon).", "UppASD, classical Heisenberg Monte Carlo temperature scan with the model's ground state (4 spins and 160 couplings per cell, supercells of some thousands of spins): 34 s on 16 vCPUs (AMD EPYC).", "Together these used 230 vCPU-hours."]}}